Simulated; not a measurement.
{"formula": "YMnB", "space_group": "P4/nmm", "property": "electric field gradients and quadrupole couplings", "method": {"name": "r²SCAN+rVV10", "program": "dft", "known_error": "In our tests on 74 crystals, none a known magnet or with a U, 83 quadrupole couplings lay typically 10% from the measured ones, but small ones can be far off, and in four salts with nearly degenerate d orbitals Fe's Mössbauer splittings were mostly 1.6 to 3 times too large."}, "notes": ["The gradients are for atoms at rest. Vzz is the tensor's principal value of largest size. A coupling is the size of eQVzz/h, for the isotope's tabulated quadrupole moment Q (Stone, IAEA, INDC(NDS)-0833, 2021).", "The gradients are those of the magnetic state, whose order, uneven filling of the orbitals or slight distortion can give a site a gradient or an asymmetry that the structure's symmetry forbids. Where it makes a site's atoms differ, the largest is given. An NQR line leaves out the hyperfine field of that order, which would split it.", "The remaining notes are on the crystal's structure and ground state.", "r²SCAN+rVV10 can give a metal moments that are too large, or that the real one lacks, and can choose the wrong order."], "caution": "Some of these results are doubtful; see the notes after them.", "values": {"sites": {"Y": {"Vzz_1e21_V_per_m2": -7.41, "asymmetry": 0.0}, "Mn": {"Vzz_1e21_V_per_m2": 4.63, "asymmetry": 0.0, "isotope": "55Mn", "quadrupole_coupling_size_MHz": 37.0, "highest_NQR_line_MHz": 11.1}, "B": {"Vzz_1e21_V_per_m2": 0.72, "asymmetry": 0.0, "Vzz_axis": "along c", "isotope": "11B", "quadrupole_coupling_size_MHz": 0.704, "highest_NQR_line_MHz": 0.352}}}, "structure": {"origin_choice": 2, "cell": {"a": 3.537, "c": 7.945}, "sites": [["Y", "2c", 0.25, 0.25, 0.3067], ["Mn", "2a", 0.75, 0.25, 0], ["B", "2c", 0.25, 0.25, 0.8546]], "relaxed_in": "r²SCAN+rVV10", "starting_structure": "a calculated one, made by putting other elements into a structure from the Materials Project or the Crystallography Open Database and relaxing it with the learned potential PET-OMat"}, "ground_state": {"method": "r²SCAN+rVV10", "program": "dft", "energy_above_hull_meV_per_atom": 53, "magnetic_order": "ferromagnetic"}, "notes_on_the_results": {"notes": ["By Löwdin's projections, B's p orbital along the axis of Vzz holds 0.92 electrons, and the two across it 0.97 each on average. These counts move charge from anions to cations, so they compare only between sites with like neighbours, and to about 0.03 electron. In our tests an imbalance of under 0.2 electron followed the gradient poorly.", "At Y and Mn, a coarser mesh of k-points may change the gradient by up to a quarter, or by 0.04 × 10²¹ V/m² where it is small."]}, "run_times": {"this_property": ["r²SCAN+rVV10 single point with electric field gradients, 2 runs (6 atoms, spin-polarised): 20 s (1,960 k-points) and 33 s (4,046 k-points) on 16 vCPUs (AMD EPYC).", "r²SCAN+rVV10 single point (6 atoms, 968 k-points, spin-polarised): 39 s on 4 vCPUs (AMD EPYC).", "Together these used 17 vCPU-minutes."]}}